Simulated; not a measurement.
{"formula": "Eu2GeB2O8", "space_group": "Pbcn", "property": "relaxed structure and formation energy", "method": {"name": "r²SCAN", "program": "dft", "known_error": "On oxides and halides in our tests, it missed measured formation enthalpies by 0.07 eV per atom and volumes by 1% on average. Its competing phases and elements may have used any of our builds. Put on one zero, their energies agreed within 0.13 meV per atom in nine of ten, but about one magnetic run in fifty ended in another state."}, "notes": ["A learned potential took the relaxation's first steps, and DFT finished it. No distortion of lower symmetry was looked for, except any that an order of spins or orbitals brings, so the crystal may be unstable against one.", "The hull is built from a list of measured and predicted phases of these elements, in the same method. Most of those were relaxed by a learned potential and then loosely by DFT, which in a few left the potential's cell as it was.", "A label such as O1 counts that element's sites, in the structure's order.", "Our list of phases has no other structure of this formula, so none was compared.", "r²SCAN puts Eu's filled 4f levels too high, which narrows the gap of a compound of divalent Eu or closes it, and its volume can be 5% too small. It also binds trivalent Eu too weakly, by about 0.6 eV for each Eu atom beyond its usual error, in our test against measurement.", "Beside the open 4f shell of trivalent Ce, Eu or Yb, the gap in r²SCAN usually opens at the 4f levels, and was 4 to 8 times too narrow in our tests on five oxides.", "r²SCAN can choose the wrong magnetic order, or give one to a crystal that really has none."], "caution": "Some of these results are doubtful; see the notes after them.", "structure": {"cell": {"a": 13.538, "b": 4.449, "c": 9.417}, "sites": [["Eu", "8d", 0.1405, 0.036, 0.0273], ["Ge", "4c", 0, 0.5769, 0.25], ["B", "8d", 0.2007, 0.4681, 0.2954], ["O", "8d", 0.0049, 0.2036, 0.9012], ["O", "8d", 0.1064, 0.3457, 0.2339], ["O", "8d", 0.1938, 0.4624, 0.4481], ["O", "8d", 0.2172, 0.2221, 0.74]], "relaxed_in": "r²SCAN", "before_relaxation": {"source": "a measured one from the Crystallography Open Database", "space_group": "Pbcn", "cell": {"a": 13.564, "b": 4.435, "c": 9.334}, "sites": [["Eu", "8d", 0.1401, 0.039, 0.0254], ["Ge", "4c", 0, 0.5741, 0.25], ["B", "8d", 0.1999, 0.4683, 0.2962], ["O", "8d", 0.004, 0.205, 0.9014], ["O", "8d", 0.1061, 0.3441, 0.2338], ["O", "8d", 0.1924, 0.4629, 0.4505], ["O", "8d", 0.2163, 0.219, 0.7405]]}}, "values": {"formation_energy_eV_per_atom": -2.736, "energy_above_hull_meV_per_atom": 9, "cohesive_energy_eV_per_atom": 6.07, "band_gap_eV": 0.3, "gap_is_direct": true, "least_direct_gap_eV": 0.3, "density_g_per_cm3": 6.16, "volume_Å3_per_atom": 10.91, "magnetic_order": "ferromagnetic", "kind_of_order_is_decided_in_this_method": true, "net_moment_μB_per_formula_unit": 12.0, "dimensions_of_bonding": 3, "is_polar": false, "nearest_neighbours_Å": {"B–O": 1.44, "Ge–O": 1.73, "Eu–O": 2.31}, "neighbours": {"Eu": "7 O at 2.31 to 2.53 Å [2 more O at 2.98 to 3.01 Å]", "Ge": "4 O (2 at 1.73 and 2 at 1.78 Å) [GeO₄ tetrahedron]", "B": "4 O (1 at 1.44, 2 at 1.49 and 1 at 1.50 Å)", "O1": "1 Ge at 1.73 Å and 2 Eu at 2.31 and 2.34 Å", "O2": "1 B at 1.50 Å, 1 Ge at 1.78 Å (B–O–Ge 116°) and 1 Eu at 2.43 Å", "O3": "1 B at 1.44 Å and 3 Eu (1 at 2.36, 1 at 2.45 and 1 at 2.46 Å)", "O4": "2 B at 1.49 Å (121° apart) and 1 Eu at 2.53 Å"}, "shortest_distances_of_other_pairs_Å": {"Eu–Ge": 3.49, "Eu–Eu": 3.71}, "lowest_mixture_of_other_formulas": [{"formula": "EuBO3", "space_group": "Cmcm", "share_of_atoms": 0.769, "formation_energy_eV_per_atom": -3.023, "structure_is_by_analogy": true}, {"formula": "GeO2", "space_group": "P4_2/mnm", "share_of_atoms": 0.231, "formation_energy_eV_per_atom": -1.818, "structure_is_from": "the Materials Project"}], "energy_above_that_mixture_meV_per_atom": 9}, "measured": ["Measured at an unlisted temperature: a = 13.564 Å, b = 4.435 Å and c = 9.334 Å (Zhang et al., Dalton Transactions, 2010; COD 7025367). The relaxed volume is 1.0% larger. In the measured cell, the relaxed fractional coordinates put every atom within 0.03 Å of its measured place.", "Measured: volume 10.80 Å³/atom (293 K, diffraction)."], "notes_on_the_results": {"notes": ["Through its 7 O, Eu shares edges with 3 Eu, and corners with 2 Eu, 3 Ge and 6 B. Through its 4 O, Ge shares corners with 6 Eu and 2 B. Through its 4 O, B shares corners with 6 Eu, 1 Ge and 2 B (B–O–B 121°).", "The formation energy is relative to distorted bcc Eu (antiferromagnetic in r²SCAN), diamond Ge, α-rhombohedral B and O₂ molecules.", "The relaxed crystal is itself among the listed phases, one from the Materials Project, and the Materials Project or the COD lists a sample in its space group.", "Its Eu has a moment of about 6 μB, which marks it as trivalent, or nearly so. The real trivalent ion has no moment in its ground state, since its orbital moment, which is left out here, cancels its spin. r²SCAN also puts its one empty majority-spin 4f level at or just above the Fermi level, which closes any real gap or makes it far too narrow.", "The band gap is direct, at Γ. Both edges of the gap belong to the majority spin."]}, "run_times": {"relaxation_and_ground_state": ["The learned potential PET-OMat, first guess at the structure, which DFT may not use (52 atoms): 14 s on 4 vCPUs (AMD EPYC).", "r²SCAN single point, 37 runs (spin-polarised): from 23 s (52 atoms, 16 k-points) to 1.9 min (52 atoms, 72 k-points) on 16 vCPUs (AMD EPYC), summing to 29 min.", "r²SCAN relaxation (52 atoms, 40 k-points, spin-polarised, 7 steps): 68 s on 16 vCPUs (AMD EPYC).", "r²SCAN single point with band energies, 2 runs (52 atoms, 72 k-points, spin-polarised): 50 s (bands at 4 k-points) and 1.9 min (bands at 77 k-points) on 16 vCPUs (AMD EPYC).", "Together these used 8.7 vCPU-hours."]}}